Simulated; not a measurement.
{"formula": "KMnHP3O10", "space_group": "C2/c", "property": "phonon spectrum", "method": {"name": "harmonic phonons by finite displacements in r²SCAN+U", "program": "Our DFT code for the forces and phonopy 4.13 for the interpolation, with our own scripts for the force constants and sums", "known_error": "In our tests of r²SCAN, 11 of 136 crystals with a measured structure had an imaginary mode, and in 7 crystals whose lowest mode was at 20i to 73i cm⁻¹, VASP's lay within 9 cm⁻¹ of it."}, "notes": ["The force constants are from frozen waves at 6 distinct wavevectors, on a superlattice that is at least 14 Å across.", "The LO–TO splitting is from Born charges and ε∞ found by perturbation theory in our DFT code with PBEsol+U, on the crystal as relaxed in PBEsol+U, with a U of 3.9 eV on Mn, so the longitudinal modes and the highest frequency are less sure than the rest.", "The optical frequencies at Γ are without the shift of the longitudinal modes.", "The zone's boundary is listed only where a wave doubles the cell.", "The dispersion's lines are in the reciprocal axes of the conventional cell, and run from Γ up to the wave that doubles the primitive cell. A point with * is interpolated, which is least sure for the lowest branches, and can make a real mode imaginary. At ζ = 0 the longitudinal modes have their shift for that direction. Only the lowest and the highest modes are listed, and … stands for the rest.", "A negative frequency is an imaginary one.", "Wavevectors q are in the reciprocal axes of the conventional cell.", "The remaining notes are on the crystal's structure and ground state.", "In our tests on oxides, the gap in r²SCAN with a U missed measured ones by 0.5 eV on average, and was about as often too wide as too narrow.", "r²SCAN+U can choose the wrong magnetic order, or give one to a crystal that really has none."], "caution": "Some of these results are doubtful; see the notes after them.", "values": {"has_imaginary_modes": true, "most_imaginary_frequency_cm-1": -411, "most_imaginary_at": "Γ", "highest_frequency_cm-1": 1448, "optical_frequencies_at_gamma_cm-1": [-411, -259, 4, 13, 55, 72, 73, 86, 86, 87, 93, 93, 105, 114, 120, 126, 131, 139, 166, 168, 181, 181, 187, 200, 210, 214, 228, 236, 246, 250, 251, 279, 317, 319, 321, 340, 343, 344, 353, 374, 378, 382, 401, 406, 422, 447, 452, 456, 462, 478, 488, 488, 492, 520, 520, 552, 554, 564, 578, 595, 599, 625, 657, 658, 670, 721, 733, 777, 790, 936, 962, 1006, 1007, 1016, 1036, 1037, 1049, 1053, 1083, 1086, 1099, 1105, 1119, 1128, 1151, 1176, 1197, 1231, 1276, 1282, 1316, 1442, 1443], "highest_longitudinal_frequency_at_gamma_cm-1": 1448, "frequencies_at_zone_boundary_cm-1": {"q = (1, 0, 0)": [-376, -319, 17, 41, 46, 62, 64, 68, 78, 85, 85, 90, 96, 98, 108, 112, 121, 141, 142, 144, 148, 150, 158, 177, 190, 191, 202, 214, 218, 220, 222, 228, 270, 275, 289, 292, 302, 305, 330, 331, 346, 354, 370, 384, 388, 396, 397, 414, 448, 450, 453, 453, 486, 500, 502, 510, 531, 546, 558, 559, 575, 583, 585, 593, 618, 658, 664, 671, 723, 738, 772, 781, 960, 1002, 1004, 1010, 1015, 1040, 1049, 1050, 1074, 1083, 1088, 1097, 1105, 1120, 1126, 1171, 1179, 1214, 1235, 1270, 1280, 1328, 1443, 1443], "q = (1/2, 1/2, 1/2)": [-350, -204, 42, 44, 48, 48, 56, 62, 70, 73, 82, 91, 98, 102, 113, 119, 122, 126, 138, 142, 154, 162, 172, 176, 179, 185, 196, 201, 204, 214, 232, 264, 279, 300, 304, 314, 316, 318, 324, 337, 342, 343, 362, 373, 387, 391, 402, 425, 432, 436, 460, 472, 474, 479, 509, 519, 526, 531, 539, 562, 562, 578, 591, 604, 611, 663, 665, 682, 720, 735, 777, 787, 950, 952, 999, 1022, 1034, 1042, 1045, 1050, 1083, 1094, 1095, 1098, 1119, 1126, 1137, 1179, 1188, 1190, 1237, 1269, 1279, 1324, 1445, 1446], "q = (1, 0, 1/2)": [-341, -341, 45, 45, 65, 65, 74, 74, 80, 80, 97, 97, 101, 101, 112, 112, 128, 128, 144, 144, 154, 154, 166, 166, 181, 181, 200, 200, 227, 227, 240, 240, 260, 260, 301, 301, 316, 316, 330, 330, 353, 353, 362, 362, 377, 377, 409, 409, 440, 440, 459, 459, 473, 473, 518, 518, 533, 533, 562, 562, 585, 585, 594, 594, 628, 628, 669, 669, 726, 726, 778, 778, 968, 968, 1006, 1006, 1035, 1035, 1049, 1049, 1075, 1075, 1099, 1099, 1124, 1124, 1164, 1164, 1182, 1182, 1254, 1254, 1300, 1300, 1443, 1443], "q = (1/2, 1/2, 0)": [-318, -259, 16, 49, 51, 57, 64, 68, 80, 86, 87, 92, 97, 99, 111, 113, 114, 122, 125, 126, 147, 160, 173, 175, 185, 189, 203, 206, 224, 224, 241, 244, 254, 262, 301, 302, 313, 328, 329, 331, 349, 355, 356, 357, 382, 398, 419, 430, 438, 441, 464, 467, 481, 485, 510, 513, 529, 531, 547, 563, 566, 572, 597, 599, 634, 646, 670, 672, 725, 737, 776, 787, 944, 976, 1006, 1014, 1034, 1040, 1046, 1046, 1063, 1076, 1097, 1098, 1120, 1128, 1143, 1146, 1186, 1186, 1258, 1260, 1301, 1305, 1445, 1446], "q = (0, 0, 1/2)": [-171, -171, 40, 40, 51, 51, 61, 61, 68, 68, 83, 83, 92, 92, 105, 105, 117, 117, 135, 135, 151, 151, 164, 164, 192, 192, 210, 210, 218, 218, 232, 232, 290, 290, 306, 306, 320, 320, 332, 332, 360, 360, 369, 369, 392, 392, 428, 428, 450, 450, 455, 455, 480, 480, 509, 509, 512, 512, 561, 561, 574, 574, 604, 604, 661, 661, 669, 669, 728, 728, 789, 789, 945, 945, 1013, 1013, 1031, 1031, 1041, 1041, 1071, 1071, 1098, 1098, 1122, 1122, 1160, 1160, 1183, 1183, 1269, 1269, 1330, 1330, 1443, 1443]}, "dispersion_cm-1": {"(ζ, 0, 0)": {"ζ = 0": [-318, -259, 0, 0, 0, 5, 15, 55, 73, 77, 86, 87, 93, 93, 98, 106, 114, "…", 1276, 1316, 1319, 1442, 1443], "ζ = 1/2*": [-319, -316, 14, 37, 47, 47, 60, 62, 77, 80, 90, 93, 94, 106, 108, "…", 1263, 1299, 1323, 1443, 1443], "ζ = 1": [-376, -319, 17, 41, 46, 62, 64, 68, 78, 85, 85, 90, 96, 98, 108, "…", 1270, 1280, 1328, 1443, 1443]}, "(0, ζ, 0)": {"ζ = 0": [-411, -71, 0, 0, 0, 5, 13, 55, 72, 73, 86, 86, 90, 93, 93, 105, 115, "…", 1276, 1282, 1317, 1442, 1448], "ζ = 1/2*": [-364, -202, 12, 40, 43, 62, 64, 65, 78, 89, 89, 91, 92, 101, 104, "…", 1270, 1280, 1320, 1444, 1447], "ζ = 1": [-376, -319, 17, 41, 46, 62, 64, 68, 78, 85, 85, 90, 96, 98, 108, "…", 1270, 1280, 1328, 1443, 1443]}, "(0, 0, ζ)": {"ζ = 0": [-259, -93, 0, 0, 0, 5, 55, 64, 73, 73, 86, 87, 88, 93, 93, 105, 114, "…", 1276, 1316, 1331, 1443, 1443], "ζ = 1/4*": [-231, -119, 20, 29, 39, 51, 53, 57, 72, 76, 84, 86, 86, 90, 97, "…", 1273, 1322, 1332, 1443, 1443], "ζ = 1/2": [-171, -171, 40, 40, 51, 51, 61, 61, 68, 68, 83, 83, 92, 92, 105, 105, 117, 117, 135, 135, 151, 151, 164, 164, 192, 192, 210, 210, 218, 218, "…", 1160, 1160, 1183, 1183, 1269, 1269, 1330, 1330, 1443, 1443]}}, "density_of_states": {"bin_width_cm-1": 100, "percent_of_modes": [12, 14, 9, 12, 9, 10, 5, 4, 0, 2, 10, 6, 3, 1, 2], "percent_imaginary": 2.1}, "mean_frequency_cm-1": null, "zero_point_energy_meV_per_atom": null, "vibrational_entropy_J_per_K_mol_atoms": null, "isochoric_heat_capacity_J_per_K_mol_atoms": null}, "structure": {"cell": {"a": 12.197, "b": 8.177, "c": 9.253, "beta": 109.55}, "sites": [["K", "4e", 0, 0.0503, 0.25], ["Mn", "4c", 0.25, 0.25, 0], ["H", "4d", 0.25, 0.25, 0.5], ["P", "4e", 0, 0.6289, 0.25], ["P", "8f", 0.2078, 0.431, 0.294], ["O", "8f", 0.0654, 0.278, 0.8911], ["O", "8f", 0.0842, 0.4908, 0.6999], ["O", "8f", 0.18, 0.2859, 0.3788], ["O", "8f", 0.2161, 0.0599, 0.1], ["O", "8f", 0.2367, 0.1127, 0.8242]], "relaxed_in": "r²SCAN+U (U = 1.7 eV on Mn)", "starting_structure": "a calculated one from the Materials Project"}, "ground_state": {"method": "r²SCAN+U", "program": "our DFT code", "energy_above_hull_meV_per_atom": 0, "magnetic_order": "antiferromagnetic"}, "notes_on_the_results": {"notes": ["There are imaginary modes at 6 of the 6 wavevectors that were calculated. The lowest calculated mode is 411i cm⁻¹ at Γ. It has 53% of its kinetic energy on H, 28% on P and 14% on O. H moves furthest. So the crystal would distort at 0 K, unless zero-point motion prevents it. Heat can make such a structure stable, which harmonic phonons can't show.", "The sums over the modes don't count as values, since they need every mode to be real. With every imaginary mode, which is 2.1% of all, taken as a real one of the same size, the sums over the zone give a mean frequency of 534 cm⁻¹, a zero-point energy of 99.4 meV per atom, and at 298 K an entropy of 17.4 and a heat capacity of 15.5 J/(K·mol of atoms). The lowest gap in the spectrum runs from 751 to 772 cm⁻¹.", "The forces are those of its calculated antiferromagnetic order at 0 K."]}, "run_times": {"this_property": ["Our DFT code, r²SCAN+U single point, 229 runs (spin-polarised): from 33 s (64 atoms, 32 k-points) to 4.2 min (128 atoms, 16 k-points) on 16 vCPUs, summing to 6.1 h.", "Our DFT code, PBEsol+U single point, 4 runs (64 atoms, spin-polarised): from 14 s (12 k-points) to 38 s (64 k-points) on 16 vCPUs (AMD EPYC), summing to 96 s.", "Our DFT code, PBEsol+U search for the lowest filling of the orbitals (64 atoms, 4 k-points, spin-polarised, light settings): 34 s on 4 vCPUs (AMD EPYC).", "Our DFT code, PBEsol+U relaxation (64 atoms, 24 k-points, spin-polarised, 7 steps): 40 s on 16 vCPUs (AMD EPYC).", "Our DFT code, PBEsol+U single point with band energies, 3 runs (64 atoms, 48 k-points, spin-polarised): from 56 s (bands at 29 k-points) to 96 s (bands at 71 k-points) on 16 vCPUs (AMD EPYC), summing to 3.9 min.", "Our DFT code, PBEsol+U DFPT permittivity and Born charges with their ground state (64 atoms, 24 k-points, further k-points of its own for the field's response, spin-polarised): 3.4 min on 16 vCPUs (AMD EPYC).", "phonopy, phonon spectrum and thermal properties from given force constants (32 atoms): 10 s on 4 vCPUs (AMD EPYC).", "phonopy, phonon density of states from given force constants (32 atoms): 5 s on 4 vCPUs (AMD EPYC).", "phonopy, phonon dispersion from given force constants (32 atoms): 2 s on 4 vCPUs (AMD EPYC).", "Together these used 100 vCPU-hours."]}}